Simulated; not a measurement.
{"formula": "RbZnBrCl2", "space_group": "P2_1/m", "property": "spin–orbit splittings at the band edges", "method": {"name": "r²SCAN with spin–orbit coupling", "program": "dft", "known_error": "In our tests on 11 semiconductors with no atom heavier than tellurium, r²SCAN's split-off energies were typically 5% under the measured ones (in Carrier and Wei, arXiv:cond-mat/0403409), while its gaps are usually too narrow, and its spin splittings have had only one test against measurement (Sakano et al., arXiv:1205.3005)."}, "notes": ["The bands, and so the gap, were made self-consistent with spin–orbit coupling, with no atom moved.", "The crystal has an inversion, which with time reversal keeps every level twofold, so no band's spins are split.", "The remaining notes are on the crystal's structure and ground state.", "The gap of a halide in r²SCAN+rVV10 is typically 25 to 35% too narrow, by our tests."], "caution": "Some of these results are doubtful; see the notes after them.", "values": {"r²SCAN_gap_without_the_coupling_eV": 4.79, "r²SCAN_gap_with_the_coupling_eV": 4.74, "valence_top_at": "Γ", "conduction_bottom_at": "Γ", "valence_spin_splitting_meV": 0, "valence_spin_splitting_coefficient_α_eV_Å": 0, "conduction_spin_splitting_meV": 0, "conduction_spin_splitting_coefficient_α_eV_Å": 0}, "structure": {"cell": {"a": 7.391, "b": 5.726, "c": 7.441, "beta": 104.02}, "sites": [["Rb", "2e", 0.1826, 0.25, 0.299], ["Zn", "2e", 0.4247, 0.25, 0.8419], ["Br", "2e", 0.0967, 0.25, 0.7652], ["Cl", "2e", 0.5724, 0.25, 0.142], ["Cl", "2e", 0.5928, 0.25, 0.6365]], "relaxed_in": "r²SCAN+rVV10", "starting_structure": "a calculated one from the Alexandria database"}, "ground_state": {"method": "r²SCAN+rVV10", "program": "dft", "energy_above_hull_meV_per_atom": 32, "magnetic_order": "none"}, "notes_on_the_results": {"notes": ["Without the coupling, the valence edge at Γ has three levels within 242 meV. With it, the second pair of levels there lies 104 meV lower than the first, and the third 296 meV lower. The closest fit to one threefold level has a split-off energy of 152 meV. That doesn't count as a value, since without the coupling another level lies only 88 meV beyond them, and may be among those pairs.", "Without the coupling, the conduction edge isn't a threefold level that lies clear of the other bands, so it gets no split-off energy."]}, "run_times": {"this_property": ["r²SCAN single point, 2 runs (10 atoms): 10 s (36 k-points) and 26 s (120 k-points) on 4 vCPUs (Intel Xeon).", "r²SCAN single point with band energies (10 atoms, 36 k-points, bands at 96 k-points): 4 s on 16 vCPUs (AMD EPYC).", "r²SCAN single point with band energies (10 atoms, 36 k-points, bands at 5 k-points): 10 s on 4 vCPUs (Intel Xeon).", "r²SCAN+SOC single point with band energies (10 atoms, 36 k-points, with a search for the band edges over many further k-points): 14 s on 16 vCPUs (Intel Xeon).", "Together these used 7.9 vCPU-minutes."]}}